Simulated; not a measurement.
{"formula": "CaB4O7", "space_group": "Pmn2_1", "property": "point defect", "of": {"defect": "interstitial O"}, "method": {"name": "DD-RSH-CAM supercell at one k-point, with the atoms held where r²SCAN left them after a search in PBEsol, and corrected for its size", "program": "VASP 6.6.1, with our DFT code for the band gap and the permittivities, and pydefect 0.10.1 for the correction"}, "notes": ["Charges from +2 to −2 were calculated, in a supercell of 120 atoms whose images lie 9.5 Å apart. There, at one mean-value k-point, away from Γ, VASP relaxed 16 defect structures with PBEsol, and then, with r²SCAN, the best at each charge that the defect held. A relaxation stops, often at its first step in the second functional, once it is predicted to gain under 4 meV more in the first or 8 meV in the second, and that gain is counted. One that runs out of steps may have up to 50 meV left. The size correction (after Kumagai and Oba) uses a static permittivity of 9.9 to 13.5 by axis.", "Each charge's spin was chosen at a k-point that splits degenerate levels, and in PBEsol unless another came close there, so a higher one may be the true one. Only its likeliest places were calculated, so a lower one may have been missed. Only the nearest neighbours are listed, so longer bonds may be left out.", "In our tests on nine oxides of Zn, Cd or main-group metals, DD-RSH-CAM's gap was always wider than the measured one, by 0.7 eV on average. So this gap may be too wide, and levels may lie nearer one edge or both than is given.", "The remaining notes are on the crystal's structure and ground state.", "A real form can lie above another if it is made at high pressure or temperature. DFT can also misrank two forms, as r²SCAN puts rutile above anatase, and hcp Co above bcc.", "The gap in r²SCAN is typically 20 to 30% too narrow, by our tests."], "caution": "Some of these results are doubtful; see the notes after them.", "structure": {"cell": {"a": 10.583, "b": 4.367, "c": 4.192}, "sites": [["Ca", "2a", 0, 0.1955, 0], ["B", "4b", 0.1206, 0.6731, 0.4933], ["B", "4b", 0.2493, 0.8218, 0.0164], ["O", "2a", 0, 0.7831, 0.6033], ["O", "4b", 0.1336, 0.7229, 0.1529], ["O", "4b", 0.1378, 0.3522, 0.5704], ["O", "4b", 0.2251, 0.8629, 0.6571]], "relaxed_in": "r²SCAN", "starting_structure": "a calculated one from the Materials Project"}, "values": {"host_band_gap_eV": 11.03, "stable_charges": null, "transition_levels": [{"charges": "+2/+1", "above_valence_band_eV": null, "below_conduction_band_eV": null}, {"charges": "+1/0", "above_valence_band_eV": 2.49, "below_conduction_band_eV": 8.55}, {"charges": "0/-1", "above_valence_band_eV": 5.51, "below_conduction_band_eV": 5.52}, {"charges": "-1/-2", "above_valence_band_eV": 6.06, "below_conduction_band_eV": 4.97}]}, "ground_state": {"method": "r²SCAN", "program": "our DFT code", "energy_above_hull_meV_per_atom": 6, "magnetic_order": "none"}, "notes_on_the_results": {"notes": ["VASP then ran DD-RSH-CAM on five of the defect's structures and on the perfect cell, with the atoms held. Those are the states that were stable in r²SCAN or might become so, and the hybrid hasn't tested any other charge. The valence-band top is the perfect cell's highest level, moved by r²SCAN's step from its k-point to the true top, and the gap of 11.0 eV is DD-RSH-CAM's by our DFT code. DD-RSH-CAM's share of exact exchange falls from 100% at short range to 33% at long range, which is the inverse of the crystal's electronic permittivity, and is half way between at 0.3 Å.", "The study in r²SCAN has these doubts. At a charge of +2, but for the move of the valence-band top to HSE06's, holes are bound hardly more deeply than in the perfect crystal, if at all, and may lie on the host. So that charge isn't counted. Whether a charge more positive than +1 is stable isn't known, since that turns on an energy that this method can't give. The hybrid ran only on its structures, so a level beside a charge of +2 isn't settled here either.", "As the Fermi level rises through the gap, the defect's charge seems to go from +2 to +1, then 0, then −1, then −2. (+2/+1) isn't settled, and came out 1.04 eV above the valence-band top and 10.00 eV below the conduction-band bottom. (+1/0) lies 2.49 eV above the valence-band top and 8.55 eV below the conduction-band bottom. (0/−1) lies 5.51 eV above the valence-band top and 5.52 eV below the conduction-band bottom. (−1/−2) lies 6.06 eV above the valence-band top and 4.97 eV below the conduction-band bottom.", "Counting from the valence-band top, the study from r²SCAN's energies, in HSE06's gap of 8.6 eV, has (+2/+1) at 0.61 eV; (+1/0) at 1.61 eV; (0/−1) at 4.15 eV; (−1/−2) at 4.47 eV. That puts (+2/+1) 7.98 eV, (+1/0) 6.98 eV, (0/−1) 4.44 eV and (−1/−2) 4.12 eV below HSE06's conduction-band bottom. Not all of that study's levels are settled.", "At a charge of −2, it has 2 B at 1.45 Å and 1 Ca at 2.11 Å. At a charge of −1, with one unpaired electron and 80% of the atoms' spin on one O, it has 3 O at 2.01 to 2.35 Å, 2 Ca at 2.07 to 2.18 Å and 1 B at 2.36 Å. At a charge of 0, it has 1 O at 1.44 Å. At a charge of +1, with one unpaired electron and 64% of the atoms' spin on one O, it has 1 O at 1.44 Å. At a charge of +2, it has 1 O at 1.46 Å.", "At a charge of +1, DD-RSH-CAM leaves a force of 2.2 eV/Å, net of any in the perfect cell, on an atom, so that state might gain up to some tenths of an eV by relaxing.", "The remaining notes are on the crystal's structure and ground state.", "The crystal lies 6 meV per atom above another structure of this formula, one from the Materials Project in space group P2_1/c."], "on_the_method": {"known_error": "This sort of defect wasn't checked systematically, but donors' levels deeper than 0.1 eV were 0.4 eV from measured ones on average, and anion vacancies' 0.2 eV."}}, "run_times": {"this_property": ["Our DFT code, r²SCAN DFPT permittivity and Born charges with their ground state (24 atoms, 60 k-points, further k-points of its own for the field's response): 16 s on 16 vCPUs (AMD EPYC).", "Our DFT code, RPA@r²SCAN dielectric matrix at one q-point with its ground state (24 atoms, 4 k-points, 808 empty bands, 150 eV screening cutoff): 20 s on 16 vCPUs (AMD EPYC).", "Our DFT code, DD-RSH-CAM single point (24 atoms, 36 k-points): 42 s on 16 vCPUs (AMD EPYC).", "Our DFT code, DD-RSH-CAM's screened stand-in single point with band energies (24 atoms, 36 k-points, bands at 2 k-points): 70 s on 16 vCPUs (AMD EPYC).", "Our DFT code, r²SCAN single point (24 atoms, 60 k-points): 12 s on 4 vCPUs (AMD EPYC).", "Our DFT code, HSE06 single point with band energies (24 atoms, 36 k-points, bands at 2 k-points): 41 s on 16 vCPUs (AMD EPYC).", "Our DFT code, r²SCAN single point with band energies (24 atoms, 147 k-points, bands at 4 k-points): 20 s on 4 vCPUs (AMD EPYC).", "Our DFT code, r²SCAN DFPT Γ-point phonons, permittivity and Born charges with their ground state (24 atoms, 60 k-points, further k-points of its own for the field's response): 46 s on 16 vCPUs (AMD EPYC).", "pydefect, finite-size charge corrections, 19 runs: 2 to 3 s each on 4 vCPUs (AMD EPYC), summing to 45 s.", "Its runs, timed or not, include those on the perfect crystal, and the semilocal search for the defect's structures."]}}